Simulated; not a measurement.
{"formula": "KTiHF6", "space_group": "P1", "property": "refractive index and optical absorption", "method": {"name": "r²SCAN by independent particles, moved to HSE06's gap, without excitons, local fields, phonons or spin–orbit coupling", "program": "dft", "known_error": "In our tests on 54 crystals with direct gaps over 1.2 eV, it missed the refractive index measured below the gap by 3% on average, while Abbe numbers were about a quarter too high, and absorption near the edge was often only half the measured."}, "notes": ["The onsets share the error of HSE06's gap. We have no test on such crystals, and in our tests on other compounds of early transition metals HSE06 was usually wider than the measured gap, mostly an edge of absorption, by 0.4 to 1.0 eV.", "The remaining notes are on the crystal's structure and ground state.", "The gap of a halide in r²SCAN is typically 25 to 35% too narrow, by our tests."], "values": {"refractive_index_at_long_wavelengths": 1.46, "electronic_permittivity": 2.13, "refractive_index_at_589_nm": 1.47, "refractive_index_at_589_nm_by_polarisation": {"at 32° from b": 1.44, "at 34° from a": 1.47, "at 58° from b": 1.5}, "birefringence_at_long_wavelengths": 0.058, "birefringence_at_589_nm": 0.061, "abbe_number": 57, "onset_of_direct_absorption_at_1_per_μm_eV": 7.15, "onset_above_band_gap_eV": 0.01, "onset_of_direct_absorption_at_10_per_μm_eV": 7.51, "direct_absorption_at_589_nm_per_μm": 0, "efficiency_of_an_ideal_solar_cell_0.5_μm_thick_by_direct_absorption_percent": 0.0}, "structure": {"cell": {"a": 4.824, "b": 5.071, "c": 5.7, "alpha": 87.22, "beta": 69.37, "gamma": 84.46}, "sites": [["K", "1a", 0, 0, 0], ["Ti", "1a", 0.278, 0.5525, 0.4083], ["H", "1a", 0.7026, 0.8073, 0.5626], ["F", "1a", 0.0254, 0.4183, 0.6986], ["F", "1a", 0.0992, 0.4507, 0.2022], ["F", "1a", 0.4422, 0.7387, 0.6234], ["F", "1a", 0.4649, 0.7983, 0.1693], ["F", "1a", 0.5556, 0.2844, 0.348], ["F", "1a", 0.9199, 0.8658, 0.5091]], "relaxed_in": "r²SCAN", "starting_structure": "a calculated one from the Alexandria database"}, "ground_state": {"method": "r²SCAN", "program": "dft", "energy_above_hull_meV_per_atom": 30, "magnetic_order": "none"}, "notes_on_the_results": {"notes": ["Every transition is moved up by 1.69 eV, which makes the least direct gap 7.15 eV, as in HSE06. That is also its band gap, to within 0.02 eV.", "The transition across r²SCAN's least direct gap, at Γ, is weak: its Kane energy 2|p|²/m is 0.07 eV, as a mean over polarisations. No transition at that point up to 3.0 eV higher has a mean Kane energy of 1 eV.", "Some polarisation reaches 1 per μm at 7.15 eV, and at 7.34 eV all of them do, a spread of 0.19 eV. The first polarisation lies at 42° from a and the last at 35° from c, 48° apart.", "Up to 14 eV, the mean ε₂, smoothed by 0.1 eV, has 5 peaks, of which the lowest in energy and the most prominent are 3.9 at 8.0 eV, 1.5 at 10.0 eV, 2.5 at 10.7 eV and 3.3 at 11.3 eV.", "The remaining notes are on the crystal's structure and ground state.", "The crystal lies 30 meV per atom above another structure of this formula, one from OQMD in space group C2/c."]}, "run_times": {"this_property": ["HSE06 single point with band energies (9 atoms, 48 k-points, bands at 5 k-points): 24 s on 16 vCPUs (Intel Xeon).", "r²SCAN single point with independent-particle optics (9 atoms, 144 k-points, 72-point k-mesh for the optics, 66 bands, k·p interpolation between the k-points): 63 s on 4 vCPUs (Intel Xeon).", "r²SCAN single point with independent-particle optics (9 atoms, 144 k-points, 1 k-point for the optics, 23 empty bands): 40 s on 4 vCPUs (Intel Xeon).", "Together these used 13 vCPU-minutes."]}}